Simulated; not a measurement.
{"material": "amorphous Ge₅Te₆₆Se₂₉", "nominal_atomic_percent": {"Ge": 5.0, "Se": 29.0, "Te": 66.0}, "how_its_cells_were_made": "A learned potential (a NEP) cooled 6 melts of about 100 atoms (starting temperature 1200 K) at 0.7 K/ps, under 0.3 GPa, and another, PET-MAD, annealed them. VASP, in r²SCAN+rVV10 without spin, then relaxed each glass's atoms and volume at 0 K. The melts were cooled under a load, which was chosen to bring six trial glasses near their measured densities. So fast a quench leaves more disorder than a real glass has, and the composition may really crystallise or unmix.", "cell": "Number 2 of 6. One cell's values scatter about the glass's.", "atoms_in_the_cell": {"Ge": 5, "Se": 29, "Te": 66}, "structure": {"method": "A learned potential's quench, last relaxed in r²SCAN+rVV10 by our DFT code.", "cubic_cell_side_angstrom": 15.102, "positions_angstrom": {"Ge": [[6.71, 10.86, 9.97], [14.58, 9.83, 8.89], [1.12, 6.6, 9.1], [5.19, 12.33, 0.21], [4.11, 5.94, 9.74]], "Se": [[8.65, 9.65, 9.2], [10.76, 6.94, 7.68], [3.17, 1.38, 12.53], [3.49, 5.51, 14.1], [5.43, 3.68, 6.23], [1.96, 0.6, 8.38], [0.46, 1.54, 14.2], [5.21, 2.51, 1.25], [14.59, 5.31, 10.23], [12.3, 10.42, 8.64], [4.54, 10.04, 0.4], [7.21, 13.23, 9.87], [4.75, 4.19, 11.22], [6.3, 12.84, 13.28], [3.51, 14.01, 0.23], [9.25, 3.38, 5.31], [14.74, 9.15, 11.17], [2.66, 5.14, 8.01], [2.65, 7.6, 10.63], [0.06, 7.99, 7.48], [2.44, 6.79, 0.75], [4.81, 10.58, 8.64], [8.19, 1.18, 2.79], [0.72, 11.84, 8.51], [2.33, 3.25, 11.37], [6.21, 6.82, 9.09], [11.76, 9.8, 1.02], [4.83, 0.51, 11.08], [8.39, 1.29, 11.45]], "Te": [[1.85, 10.66, 5.98], [12.5, 0.95, 6.75], [0.26, 1.43, 10.08], [10.85, 4.65, 11.83], [6.38, 10.34, 12.55], [4.83, 8.27, 6.69], [9.76, 13.18, 10.22], [11.48, 9.16, 6.61], [13.22, 12.68, 2.0], [8.14, 14.78, 0.72], [12.48, 14.26, 14.01], [8.35, 3.13, 13.19], [12.36, 8.83, 13.82], [12.98, 7.27, 10.84], [13.92, 3.02, 12.95], [5.21, 1.54, 7.61], [10.78, 13.77, 2.76], [3.99, 12.55, 5.97], [9.79, 3.93, 1.27], [6.67, 12.42, 2.36], [1.19, 2.54, 1.39], [14.08, 13.5, 7.13], [14.7, 12.02, 4.36], [14.79, 0.67, 2.77], [2.17, 3.32, 4.57], [15.1, 3.23, 6.25], [12.99, 14.96, 9.37], [8.07, 2.75, 9.16], [8.59, 7.88, 4.54], [11.56, 1.47, 12.8], [10.03, 12.53, 6.79], [9.92, 11.53, 4.14], [11.66, 1.95, 1.36], [13.05, 2.55, 3.85], [10.33, 11.61, 12.38], [2.06, 13.1, 2.15], [5.17, 10.04, 2.91], [10.72, 3.67, 9.23], [9.69, 0.09, 6.55], [2.24, 11.19, 12.31], [7.38, 5.39, 11.07], [1.02, 10.67, 14.72], [9.23, 10.3, 0.92], [2.29, 6.18, 4.25], [13.54, 12.66, 12.03], [5.04, 6.5, 4.44], [13.78, 5.1, 0.55], [5.85, 5.4, 14.95], [0.45, 7.96, 14.7], [1.05, 13.67, 12.07], [2.02, 9.28, 3.39], [14.3, 8.89, 3.46], [11.32, 6.12, 15.06], [2.7, 14.49, 4.46], [8.08, 7.98, 1.81], [6.18, 1.3, 14.42], [9.89, 9.0, 11.38], [7.29, 7.15, 13.29], [5.71, 0.89, 3.51], [7.73, 4.76, 6.88], [12.6, 5.44, 6.57], [3.6, 14.03, 9.49], [13.98, 6.1, 3.23], [10.99, 5.02, 4.29], [6.49, 14.72, 6.07], [6.96, 9.8, 5.78]]}}, "density": {"method": "The volume that VASP's r²SCAN+rVV10 gave after the learned potential's quench.", "known_error": "It was about 4% under the measured density in 32 chalcogenide glasses and films.", "g_per_cm3": 5.34}, "thermal_conductivity": {"method": "Calculated by the harmonic theory of Allen and Feldman, in r²SCAN+rVV10 without spin, by our plane-wave PAW DFT code. That relaxed the cell's atoms again at its volume, to 0.003 eV/Å, and found its force constants by perturbation theory, at 300 eV and Γ. They were interpolated to 4×4×4 wavevectors. The long-ranged forces of the Born charges are left out in this cell, where the filled and empty levels at that k-point, which may be a defect's, lie within 0.5 eV, and the levels there are smeared by 0.05 eV. A mode's diffusivity sums its couplings to the others by the heat flux, and we gave that sum's delta function a Gaussian's standard deviation of 0.27 meV, which is four spacings of the lower half of the modes. The modes have Bose–Einstein statistics, and the structure is frozen at every temperature. Anharmonicity, the long free paths of sound waves, any electrons' heat and a film's interfaces are left out.", "known_error": "It usually reads low, and it failed its check on changes. For about 35 chalcogenide glasses and films at room temperature, it gave a median of about 0.75 of the measured value, and 0.6 to 1.15 for eight in ten. Most bulk selenides read about 0.7, as did Ge₂Sb₂Te₅, the best-measured film, while one laboratory's films and two Te-rich glasses mostly read high. It followed the changes among bulk Ge–Ga–Se glasses, but among like tellurides it did worse than assuming none. Other temperatures are unchecked, and many such glasses soften or crystallise below 600 K.", "at_300_k_w_per_m_k": 0.134, "along_x_y_and_z_at_300_k_w_per_m_k": [0.14, 0.133, 0.128], "by_temperature_w_per_m_k": {"100 K": 0.128, "150 K": 0.132, "200 K": 0.133, "250 K": 0.134, "300 K": 0.134, "400 K": 0.134, "500 K": 0.135, "600 K": 0.135}}, "run_times": ["r²SCAN+rVV10 relaxation, perturbation theory and Allen–Feldman sums in our DFT code (100 atoms): 3,230 s on 16 vCPUs (AMD EPYC)."]}